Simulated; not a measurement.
{"formula": "C2H8Cl2N4NiS2", "space_group": "Cc", "property": "refractive index and optical absorption", "method": {"name": "r²SCAN+rVV10 by independent particles, moved to HSE06's gap, without excitons, local fields, phonons or spin–orbit coupling", "program": "dft", "known_error": "We have no test on magnets, and in our tests on 54 other crystals with direct gaps over 1.2 eV, it missed the refractive index measured below the gap by 3% on average."}, "notes": ["The onsets share the error of HSE06's gap. In our tests on 44 magnetic insulators of 3d metals, HSE06 missed the measured gap, mostly an edge of absorption, by 0.7 eV on average, and was usually too wide.", "Coordinates of k are in the reciprocal axes of the conventional cell.", "The remaining notes are on the crystal's structure and ground state.", "Without a U, the gap in r²SCAN+rVV10 of a compound with moments on an open d shell can be several times too narrow.", "r²SCAN+rVV10 can choose the wrong magnetic order, or give one to a crystal that really has none."], "caution": "Some of these results are doubtful; see the notes after them.", "values": {"refractive_index_at_long_wavelengths": 1.78, "electronic_permittivity": 3.15, "refractive_index_at_589_nm": 1.81, "refractive_index_at_589_nm_by_polarisation": {"along b": 1.71, "nearly perpendicular to the ab plane": 1.83, "at 5° from a": 1.9}, "birefringence_at_long_wavelengths": 0.173, "birefringence_at_589_nm": 0.193, "abbe_number": 25, "onset_of_direct_absorption_at_1_per_μm_eV": 3.29, "onset_above_band_gap_eV": 0.07, "onset_of_direct_absorption_at_10_per_μm_eV": 4.57, "direct_absorption_at_589_nm_per_μm": 0, "efficiency_of_an_ideal_solar_cell_0.5_μm_thick_by_direct_absorption_percent": 2.2}, "structure": {"cell": {"a": 8.253, "b": 10.833, "c": 10.854, "beta": 105.17}, "sites": [["Ni", "4a", -0.0019, 0.1913, 0.0076], ["C", "4a", 0.1243, 0.2547, 0.5314], ["C", "4a", 0.343, 0.0338, 0.0861], ["N", "4a", -0.0017, 0.4926, 0.6538], ["N", "4a", 0.0219, 0.1925, 0.5838], ["N", "4a", 0.0781, 0.2805, 0.4074], ["N", "4a", 0.2961, 0.0035, 0.9636], ["H", "4a", 0.045, 0.4511, 0.7396], ["H", "4a", 0.054, 0.8275, 0.1779], ["H", "4a", 0.0815, 0.4702, 0.1102], ["H", "4a", 0.1556, 0.3306, 0.3682], ["H", "4a", 0.1748, -0.0139, 0.4128], ["H", "4a", 0.3776, 0.0389, 0.4219], ["H", "4a", 0.4049, 0.3329, 0.0323], ["H", "4a", 0.4667, 0.2485, 0.8503], ["S", "4a", 0.2065, 0.1018, 0.1613], ["S", "4a", 0.313, 0.3079, 0.6269], ["Cl", "4a", 0.129, 0.6567, 0.4266], ["Cl", "4a", 0.4022, 0.4313, 0.3377]], "relaxed_in": "r²SCAN+rVV10", "starting_structure": "a measured one from the Crystallography Open Database"}, "ground_state": {"method": "r²SCAN+rVV10", "program": "dft", "energy_above_hull_meV_per_atom": 126, "magnetic_order": "ferromagnetic", "kind_of_order_is_decided_in_this_method": false}, "notes_on_the_results": {"notes": ["Every transition is moved up by 1.81 eV, which makes the least direct gap 3.24 eV, as in HSE06. The band gap in HSE06 is 3.21 eV, and without phonons nothing is absorbed between the two.", "The transition across r²SCAN+rVV10's least direct gap, at the zone-boundary point k = (0.5, 0.5, −0.5), is forbidden or nearly so: its Kane energy 2|p|²/m is under 0.01 eV. The first transition at that point whose mean Kane energy is 1 eV or more lies 2.98 eV higher.", "Some polarisation reaches 1 per μm at 3.26 eV, and at 3.35 eV all of them do, a spread of 0.09 eV. The first polarisation lies along b and the last at 44° from a, 90° apart.", "Up to 10 eV, the mean ε₂, smoothed by 0.1 eV, has 6 peaks, of which the lowest in energy and the most prominent are 0.50 at 3.7 eV, 1.0 at 4.6 eV, 3.0 at 6.3 eV and 2.8 at 7.4 eV.", "The shift exceeds the gap that it corrects, so the strength of the absorption near the edge is uncertain. Where that absorption is strong, the index is uncertain too, even at long wavelengths. In a magnet one shift for all transitions is crude, and those within an ion's own shell, which colour many such crystals, are missing.", "The remaining notes are on the crystal's structure and ground state.", "Its volume ends 8% smaller and its cell's b ends 8% shorter than in the measured structure from which it began. The calculation leaves out thermal and zero-point expansion.", "The magnetic order is undecided, since the lowest states are too close to rank with confidence.", "The gap depends on the order: in r²SCAN+rVV10 and on the same k-points, another state, with opposed spins and no net moment, has a gap that is 0.07 eV wider."]}, "run_times": {"this_property": ["HSE06 single point with band energies (38 atoms, 18 k-points, bands at 5 k-points, spin-polarised): 2.7 min on 16 vCPUs (Intel Xeon).", "r²SCAN+rVV10 single point with independent-particle optics (38 atoms, 96 k-points, 48-point k-mesh for the optics, 197 bands, k·p interpolation between the k-points, spin-polarised): 3.4 min on 16 vCPUs (Intel Xeon).", "r²SCAN+rVV10 single point with independent-particle optics (38 atoms, 96 k-points, 1 k-point for the optics, 58 empty bands, spin-polarised): 2.1 min on 16 vCPUs (AMD EPYC).", "Together these used 2.2 vCPU-hours."]}}